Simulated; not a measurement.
{"formula": "Ta3Ga2", "space_group": "P4/mbm", "property": "optical response and colour of a metal", "method": {"name": "r²SCAN", "program": "dft", "known_error": "In our tests on 21 metals, its reflectance near 633 nm missed the measured one by 4 percentage points in the median, but by 19 to 28 in copper, TiN and AuAl₂, and in an earlier test by 38 in VN."}, "notes": ["The spectrum is that of independent particles, without local fields or spin–orbit coupling. The free electrons' damping isn't calculated, but taken as 0.1 eV. The transitions between bands are smeared by 0.1 eV, and their lifetimes, which would smooth peaks and dips, are left out.", "A reflectance is a flat surface's at normal incidence, and the colour is that of its mirror reflection in daylight. They and ε are means over polarisations. The film is free-standing and has that mean ε, and the sunlight is AM1.5G. The sphere is far smaller than the wavelength, and a value for a range is a mean over photon energy.", "The lowest plasmon is taken as the first energy at which ε₁ rises through zero with an ε₂ under 2, or under 5 if that zero is sharp. The strongest peak of energy loss can lie far higher. Over 8 eV ε₁ often grazes zero, so the plasmon can be many eV wide, and another zero could have counted. Its energy hasn't been tested against measurement."], "values": {"unscreened_plasma_energy_of_free_electrons_eV": 3.9, "least_unscreened_plasma_energy_over_polarisations_eV": 3.25, "polarisation_of_plasmon_and_onset": "along c", "lowest_plasmon_eV": 19.95, "interband_onset_eV": null, "reflectance_percent": {"450 nm": 46, "550 nm": 47, "633 nm": 50, "650 nm": 50}, "permittivity_at_633_nm": {"ε1": 3.3, "ε2": 18}, "interband_ε2": {"0.5 eV": 46, "0.75 eV": 39, "1 eV": 28, "1.25 eV": 26, "1.5 eV": 25, "2 eV": 18, "3 eV": 15, "5 eV": 11}, "colour_CIELAB": {"L*": 75, "a*": 1, "b*": 2, "C*": 2}, "sunlight_absorbed_by_an_opaque_piece_percent": 46, "daylight_through_a_10_nm_film_percent": 26, "width_of_hyperbolic_range_eV": 0.0, "absorption_of_a_small_sphere_in_water_um2_per_um3": {"400 to 700 nm": 13, "700 to 1350 nm": 5.4}, "mean_interband_ε2_from_800_to_2500_nm": 32}, "structure": {"cell": {"a": 6.854, "c": 3.495}, "sites": [["Ta", "2a", 0, 0, 0], ["Ta", "4h", 0.1753, 0.6753, 0.5], ["Ga", "4g", 0.3744, 0.8744, 0]], "relaxed_in": "r²SCAN", "starting_structure": "a calculated one from the Materials Project"}, "ground_state": {"method": "r²SCAN", "program": "dft", "energy_above_hull_meV_per_atom": 0, "magnetic_order": "none"}, "notes_on_the_results": {"notes": ["The free electrons' plasma energy is 3.90 eV (3.3 across c and 4.9 along c). The plasmon is given for light polarised along c, where the crystal conducts best. That polarisation's ε₁ first rises through zero at 1.14 eV, but with an ε₂ of 16 that is too damped to count as a plasmon. The lowest zero that is sharp, or has little loss, is the plasmon at 19.95 eV.", "Up to 8 eV, the mean ε₂ of the transitions between bands has a local peak of 11 at 7.4 eV. For light polarised along c, the ε₂ of the transitions between bands is already over 1 at 0.3 eV, the lowest energy that is looked at, so no onset is given. A clear window, in which it stays under 1 just above the plasmon, is looked for only where the plasmon lies under 5 eV.", "At 633 nm, depending on the polarisation, it reflects 51% across c and 48% along c, a contrast of 3 points.", "The absorption of a small sphere of it in water has no strong, clear peak between 0.5 and 5 eV, but rises to 44 μm² per μm³ by 5 eV. The sphere's plasmon needs ε₁ near −3.5 and a small ε₂.", "From 6.70 eV to 7.47 eV, ε₁ is negative for one polarisation and positive for another, and that is the widest of several such stretches. But to count as hyperbolic it has to be larger in size than ε₂ in both, and no such range is 0.05 eV wide. Within that stretch it comes nearest at 7.39 eV, where ε is 1.4 + 11i across c and −1.1 + 9.8i along c."]}, "run_times": {"this_property": ["r²SCAN single point with independent-particle optics (10 atoms, 350 k-points, 80 empty bands): 14 min on 4 vCPUs (AMD EPYC)."]}}